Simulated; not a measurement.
{"subject": "A step of wet etching: the Si–O bond of Si(OH)₂F–OSiH₃, attacked in water by H₃O⁺ (hydrolysis), with 6 further water molecules", "context": "The cluster is a free molecule that stands for one site of SiO₂, with no lattice to hold it. The etchant is met in acid baths. Clusters and etchants are crossed systematically, so this needn't be a workable etch, and one step's rate isn't a film's etch rate.", "cluster_smiles": "O[Si:1](O)(F)[O:2][SiH3]", "etchant_smiles": "[OH3+:3]", "numbered_atoms": "1 is the centre, 2 leaves it, and 3 or an atom like it attacks. Protons on N, O, S and halogens are free to move, so the names are of the starting forms.", "total_charge": 1, "method": {"search": "A learned potential (OrbMol-v2), with a correction for the solvent that we fitted to DFT, searched at random for the complexes, intermediates and saddles, with protons passing directly or by way of the other molecules. It kept only paths on which the named etchant breaks the named bond, though a water may bind the centre too, and which leave the cluster's other bonds whole. So an attack by another of the molecules, on another bond or on a capping group may be faster. Most of that search ran on a quicker network that we taught to copy the potential, which then refined the lowest. All structures are closed shells, so no path by way of radicals, or of the solid's own electrons and holes, was searched.", "structures_and_vibrations": "B3LYP-D4 in PySCF, in a C-PCM continuum of water with SMD's radii (but at least 2 Å for metals), then converged the lowest candidates, followed each saddle downhill to both its ends by relaxations in short steps, and gave the vibrations, by differences of its forces. Its basis is def2-SVP on H to F, and def2-TZVP on heavier atoms without the main groups' f functions, with diffuse functions on N, chalcogens and halogens. Every structure, vibration and energy here is from DFT or beyond. ", "energies": "Final energies are single points by PySCF, in the def2-TZVPD basis with density fitting, in SMD's continuum of water at 25 °C, with SMD18's radii for Br and I and at least 2 Å for each metal. Elements past Kr have def2's scalar-relativistic core potentials, and there is no other relativity, no spin–orbit coupling and no counterpoise correction. The second continuum is C-PCM, with 1.2 times the van der Waals radii (1.32 Å for H, and at least 2.4 Å for metals) and no surface tensions. The values in a vacuum are on the same structures. There most ions with two or more negative charges don't bind their last electrons, which only the basis holds in. CCSD(T) is a composite estimate of its basis limit in a vacuum, with ωB97M-V's solvation energy added: Hartree–Fock in quadruple zeta, MP2's correlation extrapolated from triple and quadruple zeta (both by PySCF), and Psi4's DLPNO-CCSD(T) less its local MP2 in triple zeta, with its normal cut-offs, but for a tight one on pairs and looser ones on triples. The bases are jun-cc-pV(n+d)Z for H, B to F and Al to Cl, cc-pwCVnZ for the d block, and aug-cc-pwCVnZ less its highest diffuse shell for the heavier p block, with core potentials from Cu on. The d block's outer cores and the heavier p block's d shells are correlated, and other cores are frozen. On 14 small reactions of ours, the local approximation was 0.014 eV (0.6% of their mean size) from canonical CCSD(T) on average, and at most 0.04 eV (3%), and bound every complex a little too weakly.", "charges_and_bond_orders": "Charges, Wiberg's bond orders (both in intrinsic atomic orbitals) and frontier levels are ωB97M-V's in SMD. Atoms are numbered by their lines in that point's own structure, and angles are in degrees.", "free_energies": "A free energy adds to each method's energy the zero-point and thermal terms of a rigid rotor and harmonic oscillator, with Grimme's free-rotor entropy for soft modes, at 1 mol/L. Each state is the lowest arrangement that was found for it, with no symmetry number or entropy of conformers, so values are for one bond. Changes of conformer and of hydrogen bonds, the moves of protons away from an intermediate's centre or within the reactants' and products' complexes, and a metal's uptake of water are all taken to be fast.", "barriers_and_rates": "The barrier is the largest rise in free energy along the path, from the separate reactants, their complex, or any intermediate that is reached before that rise's top. B3LYP-D4, with estimated thermal terms, judges which minima off the path are so reached. But where such a minimum seemed deep enough to raise the barrier, and its way in lay within about 30 kJ/mol of that top, ωB97M-V at 25 °C settles it for all methods. Every method's barrier is along the path that is lowest by ωB97M-V, which needn't be its own lowest. Rates are Eyring's, with no tunnelling or recrossing. The continuum is that of pure water at 25 °C at every temperature, which is a rough stand-in for a hot or concentrated bath, and its own entropy is counted in the energy. Bringing molecules together costs a gas's entropy here, so a barrier from the separate reactants probably grows too fast with temperature, by roughly 15 kJ/mol in 100 K, and these rates give no reliable activation energy."}, "known_errors": "These calculations missed their check against measurements, in every method. On 31 measured rates of molecules in water, ωB97M-V's barriers are 13 kJ/mol (17%) off on average, which is over a hundredfold in rate. It orders 49 of 53 clearly different pairs of molecules' rates rightly, but its differences are about as far off as the measured ones are large. Against 19 etch rates of Si, Ge and their compounds, each taken as one site's barrier, it's 27 kJ/mol (30%) off, and orders only 16 of 21 clear pairs rightly, so it doesn't predict selectivities. Its 22 activation energies are 30 kJ/mol (51%) too low on average. No molecule tested an oxidation, fluoride's attack on Si, or any bond of Si or Ge but Si–O, and nothing tested HfO₂, ZrO₂, a low-k film or any III–V compound but AlN. For Si–O bonds, ωB97M-V's barriers are 13 kJ/mol (19%) too high on average for four methylsiloxanes with H₃O⁺ and OH⁻, but 30 (30%) too low against six etch rates of silica. H₃O⁺ has to stay beside the bond, and one of its own few waters attacks, so its barrier is probably higher than in a bath. Water's own path also runs in such a bath, so a barrier above water's doesn't mean that this etchant slows the step. In our own tests, three new searches in place of the one, with an earlier and less thorough way of following them up, moved 102 barriers by 4 kJ/mol (6%) on average, 13 of them by over 10, and by at most 26. Converging and vibrating the structures again in a triple-zeta basis on every atom moved 21 smaller cases' barriers by 1.2 kJ/mol (1.4%) on average, and by at most 4. The forces leave out the grid's response. Adding it, on a finer grid, moved 34 structures' free energies by 0.3 kJ/mol on average (0.4% of a typical barrier), and by at most 3.", "separate_reactants": {"about": "The zero of every level is the cluster alone at 1 mol/L, and the etchant together with its waters at 1 mol/L, each in the continuum. The etchant's waters are arranged as in a further search, for forms with fewer hydrogen bonds, whose softer vibrations lower the free energy. ", "cluster": {"centre": "Si2", "centre's_charge": 2.03, "centre's_neighbours": [{"atoms": "Si2–O5", "group": "O(Si), which leaves", "length_ang": 1.601, "bond_order": 0.75, "charge": -1.02, "hydrogen_bonds_accepted": 0}, {"atoms": "Si2–O1", "group": "OH", "length_ang": 1.622, "bond_order": 0.77, "charge": -0.91, "hydrogen_bonds_accepted": 0, "angle_from_the_leaving_atom": 113}, {"atoms": "Si2–O3", "group": "OH", "length_ang": 1.62, "bond_order": 0.77, "charge": -0.91, "hydrogen_bonds_accepted": 0, "angle_from_the_leaving_atom": 109}, {"atoms": "Si2–F4", "group": "F", "length_ang": 1.611, "bond_order": 0.62, "charge": -0.59, "hydrogen_bonds_accepted": 0, "angle_from_the_leaving_atom": 107}], "highest_filled_eV": -11.373, "lowest_empty_eV": 0.613, "imaginary_modes_counted_as_real_per_cm": ["38i"]}, "etchant_with_its_waters": {"molecules": "H₃O⁺ + 6 H₂O", "highest_filled_eV": -11.662, "imaginary_modes_counted_as_real_per_cm": ["61i", "9i"]}}, "mechanism": "associative: the centre takes a new group, and the bond breaks afterwards", "lowest_path_found": [{"point": "the reactants' complex", "molecules": "Si₂H₅O₃F + H₃O⁺ + 6 H₂O", "energy_without_thermal_terms_by_ωB97M-V_kJ_per_mol": -63.8, "centre": "Si2", "centre's_charge": 2.0, "centre's_neighbours": [{"atoms": "Si2–O5", "group": "O(Si), which leaves", "length_ang": 1.602, "bond_order": 0.76, "charge": -1.02, "hydrogen_bonds_accepted": 0}, {"atoms": "Si2–O1", "group": "OH", "length_ang": 1.62, "bond_order": 0.78, "charge": -0.91, "hydrogen_bonds_accepted": 1, "angle_from_the_leaving_atom": 113}, {"atoms": "Si2–O3", "group": "OH", "length_ang": 1.624, "bond_order": 0.76, "charge": -0.91, "hydrogen_bonds_accepted": 1, "angle_from_the_leaving_atom": 110}, {"atoms": "Si2–F4", "group": "F", "length_ang": 1.609, "bond_order": 0.62, "charge": -0.59, "hydrogen_bonds_accepted": 0, "angle_from_the_leaving_atom": 108}]}, {"point": "saddle 1", "what": "Between the two ends of its descents, Si2–O11 forms.", "unstable_mode_per_cm": "152i", "that_mode_mostly_changes": ["Si2–O11"], "free_energy_at_25_C_kJ_per_mol": {"ωB97M-V": 56.7, "PBE0-D3(BJ)": 58.2, "r²SCAN-D4": 52.2, "LC-ωPBE-D3(BJ)": 65.1, "ωB97M-V in C-PCM": 59.4}, "energy_without_thermal_terms_by_ωB97M-V_kJ_per_mol": -39.2, "centre": "Si2", "centre's_charge": 1.96, "centre's_neighbours": [{"atoms": "Si2–O5", "group": "O(Si), which leaves", "length_ang": 1.624, "bond_order": 0.74, "charge": -1.01, "hydrogen_bonds_accepted": 0}, {"atoms": "Si2–O1", "group": "OH", "length_ang": 1.666, "bond_order": 0.69, "charge": -0.87, "hydrogen_bonds_accepted": 1, "angle_from_the_leaving_atom": 118}, {"atoms": "Si2–O3", "group": "OH", "length_ang": 1.636, "bond_order": 0.76, "charge": -0.89, "hydrogen_bonds_accepted": 1, "angle_from_the_leaving_atom": 119}, {"atoms": "Si2–F4", "group": "F", "length_ang": 1.647, "bond_order": 0.57, "charge": -0.62, "hydrogen_bonds_accepted": 0, "angle_from_the_leaving_atom": 98}, {"atoms": "Si2–O11", "group": "OH₂", "length_ang": 2.264, "bond_order": 0.21, "charge": -0.73, "hydrogen_bonds_accepted": 0, "angle_from_the_leaving_atom": 83}]}, {"point": "intermediate 1", "what": "an adduct", "molecules": "Si₂H₇O₄F + H₃O⁺ + 5 H₂O", "free_energy_at_25_C_kJ_per_mol": {"ωB97M-V": 44.0, "PBE0-D3(BJ)": 42.0, "r²SCAN-D4": 35.5, "LC-ωPBE-D3(BJ)": 47.2, "ωB97M-V in C-PCM": 49.3}, "energy_without_thermal_terms_by_ωB97M-V_kJ_per_mol": -52.2, "centre": "Si2", "centre's_charge": 1.93, "centre's_neighbours": [{"atoms": "Si2–O5", "group": "O(Si), which leaves", "length_ang": 1.649, "bond_order": 0.69, "charge": -1.02, "hydrogen_bonds_accepted": 0}, {"atoms": "Si2–O1", "group": "OH", "length_ang": 1.682, "bond_order": 0.67, "charge": -0.85, "hydrogen_bonds_accepted": 1, "angle_from_the_leaving_atom": 117}, {"atoms": "Si2–O3", "group": "OH", "length_ang": 1.672, "bond_order": 0.7, "charge": -0.88, "hydrogen_bonds_accepted": 1, "angle_from_the_leaving_atom": 122}, {"atoms": "Si2–F4", "group": "F", "length_ang": 1.71, "bond_order": 0.51, "charge": -0.64, "hydrogen_bonds_accepted": 0, "angle_from_the_leaving_atom": 93}, {"atoms": "Si2–O11", "group": "OH₂", "length_ang": 1.844, "bond_order": 0.43, "charge": -0.71, "hydrogen_bonds_accepted": 0, "angle_from_the_leaving_atom": 88}]}, {"point": "saddle 2", "what": "Between the two ends of its descents, H32 moves from O3 to O13.", "unstable_mode_per_cm": "492i", "that_mode_mostly_changes": ["O3–H32", "O13–H32"], "free_energy_at_25_C_kJ_per_mol": {"ωB97M-V": 65.5, "PBE0-D3(BJ)": 61.0, "r²SCAN-D4": 49.8, "LC-ωPBE-D3(BJ)": 67.5, "ωB97M-V in C-PCM": 80.3}, "energy_without_thermal_terms_by_ωB97M-V_kJ_per_mol": -33.0, "note": "By ωB97M-V, with the thermal terms, it lies under a neighbouring minimum, and so is no barrier from that side.", "centre": "Si2", "centre's_charge": 1.92, "centre's_neighbours": [{"atoms": "Si2–O5", "group": "O(Si), which leaves", "length_ang": 1.751, "bond_order": 0.54, "charge": -1.02, "hydrogen_bonds_accepted": 1}, {"atoms": "Si2–O1", "group": "OH", "length_ang": 1.669, "bond_order": 0.72, "charge": -0.9, "hydrogen_bonds_accepted": 0, "angle_from_the_leaving_atom": 91}, {"atoms": "Si2–O3", "group": "OH", "length_ang": 1.723, "bond_order": 0.58, "charge": -0.79, "hydrogen_bonds_accepted": 1, "angle_from_the_leaving_atom": 91}, {"atoms": "Si2–F4", "group": "F", "length_ang": 1.711, "bond_order": 0.5, "charge": -0.65, "hydrogen_bonds_accepted": 0, "angle_from_the_leaving_atom": 177}, {"atoms": "Si2–O11", "group": "OH", "length_ang": 1.688, "bond_order": 0.67, "charge": -0.88, "hydrogen_bonds_accepted": 1, "angle_from_the_leaving_atom": 92}], "other_changing_bonds": [{"atoms": "O3–H32", "length_ang": 1.231, "bond_order": 0.39}, {"atoms": "O13–H32", "length_ang": 1.19, "bond_order": 0.44}]}, {"point": "intermediate 2", "what": "an adduct", "molecules": "Si₂H₆O₄F⁻ + 2 H₃O⁺ + 4 H₂O", "free_energy_at_25_C_kJ_per_mol": {"ωB97M-V": 68.8, "PBE0-D3(BJ)": 64.4, "r²SCAN-D4": 56.7, "LC-ωPBE-D3(BJ)": 69.6, "ωB97M-V in C-PCM": 83.2}, "energy_without_thermal_terms_by_ωB97M-V_kJ_per_mol": -32.9, "centre": "Si2", "centre's_charge": 1.91, "centre's_neighbours": [{"atoms": "Si2–O5", "group": "O(Si), which leaves", "length_ang": 1.783, "bond_order": 0.51, "charge": -1.0, "hydrogen_bonds_accepted": 1}, {"atoms": "Si2–O1", "group": "OH", "length_ang": 1.67, "bond_order": 0.71, "charge": -0.9, "hydrogen_bonds_accepted": 0, "angle_from_the_leaving_atom": 90}, {"atoms": "Si2–O3", "group": "OH", "length_ang": 1.698, "bond_order": 0.64, "charge": -0.85, "hydrogen_bonds_accepted": 1, "angle_from_the_leaving_atom": 92}, {"atoms": "Si2–F4", "group": "F", "length_ang": 1.71, "bond_order": 0.49, "charge": -0.65, "hydrogen_bonds_accepted": 0, "angle_from_the_leaving_atom": 179}, {"atoms": "Si2–O11", "group": "OH", "length_ang": 1.691, "bond_order": 0.66, "charge": -0.88, "hydrogen_bonds_accepted": 1, "angle_from_the_leaving_atom": 91}]}, {"point": "saddle 3", "what": "Between the two ends of its descents, H25 moves from O12 to O5 and H30 moves from O10 to O12.", "unstable_mode_per_cm": "602i", "that_mode_mostly_changes": ["O5–H25", "O12–H25"], "free_energy_at_25_C_kJ_per_mol": {"ωB97M-V": 68.6, "PBE0-D3(BJ)": 64.5, "r²SCAN-D4": 54.2, "LC-ωPBE-D3(BJ)": 69.5, "ωB97M-V in C-PCM": 81.8}, "energy_without_thermal_terms_by_ωB97M-V_kJ_per_mol": -24.8, "note": "By ωB97M-V, with the thermal terms, it lies under a neighbouring minimum, and so is no barrier from that side.", "centre": "Si2", "centre's_charge": 1.92, "centre's_neighbours": [{"atoms": "Si2–O5", "group": "O(Si), which leaves", "length_ang": 1.852, "bond_order": 0.43, "charge": -0.92, "hydrogen_bonds_accepted": 1}, {"atoms": "Si2–O1", "group": "OH", "length_ang": 1.663, "bond_order": 0.72, "charge": -0.9, "hydrogen_bonds_accepted": 0, "angle_from_the_leaving_atom": 86}, {"atoms": "Si2–O3", "group": "OH", "length_ang": 1.681, "bond_order": 0.66, "charge": -0.86, "hydrogen_bonds_accepted": 1, "angle_from_the_leaving_atom": 90}, {"atoms": "Si2–F4", "group": "F", "length_ang": 1.692, "bond_order": 0.51, "charge": -0.65, "hydrogen_bonds_accepted": 0, "angle_from_the_leaving_atom": 180}, {"atoms": "Si2–O11", "group": "OH", "length_ang": 1.679, "bond_order": 0.68, "charge": -0.88, "hydrogen_bonds_accepted": 1, "angle_from_the_leaving_atom": 90}], "other_changing_bonds": [{"atoms": "O5–H25", "length_ang": 1.219, "bond_order": 0.4}, {"atoms": "O10–H30", "length_ang": 1.544, "bond_order": 0.19}, {"atoms": "O12–H25", "length_ang": 1.198, "bond_order": 0.43}, {"atoms": "O12–H30", "length_ang": 1.028, "bond_order": 0.65}]}, {"point": "intermediate 3", "what": "an adduct", "molecules": "Si₂H₇O₄F + H₃O⁺ + 5 H₂O", "free_energy_at_25_C_kJ_per_mol": {"ωB97M-V": 67.5, "PBE0-D3(BJ)": 66.7, "r²SCAN-D4": 59.6, "LC-ωPBE-D3(BJ)": 72.5, "ωB97M-V in C-PCM": 73.7}, "energy_without_thermal_terms_by_ωB97M-V_kJ_per_mol": -33.5, "centre": "Si2", "centre's_charge": 1.93, "centre's_neighbours": [{"atoms": "Si2–O5", "group": "OH(Si), which leaves", "length_ang": 1.964, "bond_order": 0.34, "charge": -0.85, "hydrogen_bonds_accepted": 0}, {"atoms": "Si2–O1", "group": "OH", "length_ang": 1.653, "bond_order": 0.72, "charge": -0.89, "hydrogen_bonds_accepted": 0, "angle_from_the_leaving_atom": 83}, {"atoms": "Si2–O3", "group": "OH", "length_ang": 1.668, "bond_order": 0.69, "charge": -0.88, "hydrogen_bonds_accepted": 1, "angle_from_the_leaving_atom": 88}, {"atoms": "Si2–F4", "group": "F", "length_ang": 1.67, "bond_order": 0.54, "charge": -0.63, "hydrogen_bonds_accepted": 0, "angle_from_the_leaving_atom": 178}, {"atoms": "Si2–O11", "group": "OH", "length_ang": 1.663, "bond_order": 0.7, "charge": -0.87, "hydrogen_bonds_accepted": 1, "angle_from_the_leaving_atom": 89}]}, {"point": "saddle 4", "what": "Between the two ends of its descents, Si2–O5 breaks.", "unstable_mode_per_cm": "141i", "that_mode_mostly_changes": ["Si2–O5"], "free_energy_at_25_C_kJ_per_mol": {"ωB97M-V": 67.7, "PBE0-D3(BJ)": 68.4, "r²SCAN-D4": 61.1, "LC-ωPBE-D3(BJ)": 75.8, "ωB97M-V in C-PCM": 72.8}, "energy_without_thermal_terms_by_ωB97M-V_kJ_per_mol": -30.2, "centre": "Si2", "centre's_charge": 1.96, "centre's_neighbours": [{"atoms": "Si2–O5", "group": "OH(Si), which leaves", "length_ang": 2.263, "bond_order": 0.21, "charge": -0.87, "hydrogen_bonds_accepted": 0}, {"atoms": "Si2–O1", "group": "OH", "length_ang": 1.638, "bond_order": 0.75, "charge": -0.89, "hydrogen_bonds_accepted": 0, "angle_from_the_leaving_atom": 79}, {"atoms": "Si2–O3", "group": "OH", "length_ang": 1.651, "bond_order": 0.72, "charge": -0.88, "hydrogen_bonds_accepted": 1, "angle_from_the_leaving_atom": 83}, {"atoms": "Si2–F4", "group": "F", "length_ang": 1.64, "bond_order": 0.57, "charge": -0.61, "hydrogen_bonds_accepted": 0, "angle_from_the_leaving_atom": 178}, {"atoms": "Si2–O11", "group": "OH", "length_ang": 1.642, "bond_order": 0.73, "charge": -0.88, "hydrogen_bonds_accepted": 1, "angle_from_the_leaving_atom": 86}]}, {"point": "the products' complex", "molecules": "SiH₃O₃F + SiH₄O + H₃O⁺ + 5 H₂O", "energy_without_thermal_terms_by_ωB97M-V_kJ_per_mol": -46.6, "centre": "Si2", "centre's_charge": 2.01, "centre's_neighbours": [{"atoms": "Si2–O5", "group": "OH(Si), which leaves", "length_ang": 3.64, "bond_order": 0, "charge": -0.87, "hydrogen_bonds_accepted": 2}, {"atoms": "Si2–O1", "group": "OH", "length_ang": 1.624, "bond_order": 0.78, "charge": -0.91, "hydrogen_bonds_accepted": 0}, {"atoms": "Si2–O3", "group": "OH", "length_ang": 1.62, "bond_order": 0.76, "charge": -0.91, "hydrogen_bonds_accepted": 1}, {"atoms": "Si2–F4", "group": "F", "length_ang": 1.606, "bond_order": 0.63, "charge": -0.58, "hydrogen_bonds_accepted": 0}, {"atoms": "Si2–O11", "group": "OH", "length_ang": 1.625, "bond_order": 0.76, "charge": -0.9, "hydrogen_bonds_accepted": 1}]}], "barrier": {"range_over_the_methods_kJ_per_mol": 22.1, "that_range_as_percent_of_ωB97M-V's_barrier": 32, "by_ωB97M-V_it_runs": "from the separate reactants to intermediate 2", "its_parts_by_ωB97M-V_kJ_per_mol": {"energy_in_a_vacuum": 17.4, "the_continuum": -50.3, "zero_point_energy": 27.4, "thermal_enthalpy": -12.6, "minus_T_times_entropy": 86.9}, "the_same_rise_by_the_structures'_B3LYP-D4_kJ_per_mol": 65.4}, "rates": [{"celsius": 25, "barrier_by_ωB97M-V_kJ_per_mol": 68.8, "log10_of_the_rate_per_second_with_1_mol_per_L_of_etchant": {"ωB97M-V": 0.7, "PBE0-D3(BJ)": 0.8, "r²SCAN-D4": 2.1, "LC-ωPBE-D3(BJ)": -0.5, "ωB97M-V in C-PCM": -1.8}, "log10_of_the_dilute_rate_constant_from_the_separate_reactants_by_ωB97M-V_L_per_mol_s": 0.7}, {"celsius": 80, "barrier_by_ωB97M-V_kJ_per_mol": 83.8, "log10_of_the_rate_per_second_with_1_mol_per_L_of_etchant": {"ωB97M-V": 0.5, "PBE0-D3(BJ)": 0.6, "r²SCAN-D4": 1.7, "LC-ωPBE-D3(BJ)": -0.5, "ωB97M-V in C-PCM": -1.7}}, {"celsius": 160, "barrier_by_ωB97M-V_kJ_per_mol": 105.7, "log10_of_the_rate_per_second_with_1_mol_per_L_of_etchant": {"ωB97M-V": 0.2, "PBE0-D3(BJ)": 0.4, "r²SCAN-D4": 1.3, "LC-ωPBE-D3(BJ)": -0.5, "ωB97M-V in C-PCM": -1.5}}], "net_reaction": {"about": "That bond's reaction with the neutral reagent, between separate molecules in the continuum with no explicit water, each at 1 mol/L but for water, which is pure. Against eight measured equilibria, ωB97M-V's net reactions are 28 kJ/mol (109%) too favourable for the four in which HF replaces a borate's OH, and 6 (47%) off on average for the rest.", "smiles": "O + O[Si](O)(F)O[SiH3] >> O[SiH3] + O[Si](O)(O)F", "free_energy_at_25_C_kJ_per_mol": {"ωB97M-V": 3.5, "PBE0-D3(BJ)": 3.8, "r²SCAN-D4": 2.5, "LC-ωPBE-D3(BJ)": 5.3, "CCSD(T)": 6.0, "ωB97M-V in C-PCM": 4.3}, "energy_without_thermal_terms_by_ωB97M-V_kJ_per_mol": 18.3}, "starts_in_the_search": 10229, "series": ["Si–OSiH₃, with OH or F on the centre, in which what changes is the number of F groups on the centre", "Si(OH)₂F–OSiH₃ with each etchant"], "structures_ang": {"the separate cluster": ["O -0.941 -0.602 2.108", "Si -0.196 0.343 1.020", "O 1.367 0.497 1.417", "F -0.907 1.789 1.046", "O -0.298 -0.211 -0.478", "Si 0.208 -0.415 -2.037", "H -1.900 -0.738 2.070", "H 1.624 0.772 2.311", "H -0.472 0.583 -2.893", "H -0.159 -1.785 -2.459", "H 1.676 -0.231 -2.105"], "the reactants' complex": ["O -1.015 1.003 -1.695", "Si -1.538 1.261 -0.183", "O -0.340 1.540 0.878", "F -2.431 2.595 -0.299", "O -2.483 0.092 0.368", "Si -3.293 -0.886 1.416", "O 2.026 2.095 -0.179", "O 0.349 -0.073 2.966", "O -0.643 -2.774 -0.056", "O 1.027 2.741 -2.598", "O 1.256 -1.867 1.399", "O 0.367 -1.210 -2.067", "O 2.495 -0.553 -0.467", "H -0.516 0.157 -1.895", "H 0.561 1.815 0.538", "H -2.370 -1.368 2.468", "H -3.849 -2.025 0.655", "H -4.392 -0.109 2.037", "H 1.803 -1.350 0.714", "H 2.635 2.725 0.234", "H 1.787 2.463 -1.072", "H 0.001 0.570 2.301", "H -0.423 -0.369 3.475", "H -0.383 -2.327 -0.898", "H -0.573 -3.725 -0.231", "H 0.718 3.651 -2.731", "H 0.216 2.219 -2.418", "H 0.874 -1.178 2.067", "H 0.470 -2.278 0.872", "H 1.237 -1.017 -1.637", "H 0.562 -1.486 -2.976", "H 3.426 -0.763 -0.638", "H 2.441 0.432 -0.348"], "saddle 1": ["O 1.351 0.988 -1.368", "Si 1.587 1.394 0.230", "O 0.263 1.614 1.165", "F 1.924 2.989 -0.006", "O 2.990 0.962 0.924", "Si 3.802 -0.358 1.500", "O -0.919 -0.583 2.220", "O -1.177 0.903 -2.221", "O -2.140 2.124 -0.143", "O -2.062 -1.379 -1.776", "O 1.128 -0.811 0.460", "O -3.084 -0.406 0.596", "O 0.444 -2.508 -1.595", "H 1.751 1.615 -1.994", "H -0.151 0.852 1.643", "H 5.116 0.151 1.962", "H 3.094 -0.967 2.648", "H 4.025 -1.361 0.435", "H 0.582 -3.436 -1.346", "H -1.801 -0.605 1.774", "H -1.063 -0.757 3.162", "H -0.208 0.879 -1.962", "H -1.621 1.466 -1.501", "H -1.315 2.163 0.394", "H -2.513 3.019 -0.155", "H -2.459 -1.223 -0.886", "H -1.242 -1.909 -1.638", "H 0.416 -1.000 1.109", "H 0.930 -1.358 -0.336", "H -2.971 0.546 0.374", "H -4.009 -0.513 0.867", "H 0.887 -2.407 -2.453", "H -1.558 -0.085 -2.082"], "intermediate 1": ["O 1.278 0.869 -0.722", "Si 1.404 0.511 0.917", "O 0.211 0.995 1.983", "F 2.323 1.924 1.205", "O 2.630 -0.494 1.372", "Si 4.200 -0.320 1.842", "O 0.876 -2.559 -1.390", "O -2.419 2.251 -1.450", "O -2.386 1.472 1.140", "O -1.684 -1.729 -2.063", "O 0.372 -0.989 0.620", "O -2.269 -1.151 0.523", "O -0.692 0.635 -2.371", "H 1.777 1.655 -0.993", "H 0.433 1.811 2.457", "H 4.294 0.440 3.112", "H 4.744 -1.683 2.048", "H 4.994 0.370 0.796", "H 0.093 0.674 -1.723", "H 0.969 -3.496 -1.158", "H -0.021 -2.474 -1.783", "H -2.146 3.177 -1.548", "H -2.432 2.074 -0.473", "H -1.472 1.382 1.502", "H -2.917 1.888 1.835", "H -2.078 -1.627 -1.161", "H -2.395 -2.025 -2.652", "H 0.651 -1.621 -0.120", "H -0.631 -0.988 0.636", "H -2.548 -0.236 0.775", "H -2.660 -1.749 1.179", "H -1.100 -0.298 -2.314", "H -1.398 1.311 -2.020"], "saddle 2": ["O 1.603 3.065 -0.821", "Si 0.501 1.814 -0.742", "O -0.065 1.248 0.783", "F -0.813 2.909 -0.708", "O 1.801 0.641 -0.724", "Si 3.423 0.797 -0.499", "O -1.820 -1.586 2.123", "O -2.572 -0.006 -1.447", "O 0.821 -0.981 2.053", "O -1.574 -2.151 -0.410", "O -0.201 1.104 -2.104", "O 0.968 -1.917 -0.559", "O -2.422 0.841 1.132", "H 1.210 3.950 -0.822", "H 0.400 0.484 1.213", "H 3.976 -0.579 -0.407", "H 4.082 1.489 -1.635", "H 3.743 1.518 0.758", "H 1.109 -1.551 1.309", "H -2.194 -2.177 2.795", "H -0.865 -1.449 2.341", "H -2.724 0.599 0.218", "H -1.782 0.458 -1.833", "H 1.538 -0.997 2.706", "H 1.294 -0.995 -0.740", "H -2.009 -1.354 -0.878", "H -1.742 -2.029 0.584", "H 0.332 0.388 -2.480", "H -3.260 -0.032 -2.130", "H -0.555 -2.067 -0.536", "H 1.460 -2.513 -1.144", "H -1.272 1.103 0.980", "H -2.392 -0.023 1.624"], "intermediate 2": ["O 2.007 2.656 -1.489", "Si 0.746 1.665 -1.021", "O 0.386 1.431 0.622", "F -0.352 2.976 -1.003", "O 1.856 0.271 -1.031", "Si 3.463 0.187 -1.401", "O -1.870 -0.887 2.927", "O -2.645 0.206 -1.083", "O 0.847 -1.881 -0.052", "O -1.613 -2.286 -0.586", "O -0.269 0.904 -2.140", "O 0.831 -0.882 2.312", "O -2.051 1.119 1.257", "H 1.768 3.587 -1.601", "H 0.842 0.705 1.086", "H 3.734 0.584 -2.804", "H 4.292 1.010 -0.487", "H 3.853 -1.236 -1.232", "H 0.852 -1.605 0.932", "H -2.205 -0.736 3.826", "H -2.303 -1.702 2.621", "H -2.432 0.772 0.377", "H -3.443 0.440 -1.581", "H -0.141 -2.026 -0.319", "H 1.220 -1.058 -0.536", "H -1.749 -2.875 -1.345", "H -2.083 -1.447 -0.811", "H 0.087 0.066 -2.470", "H -1.863 0.543 -1.598", "H -0.083 -0.928 2.678", "H 1.423 -1.234 2.995", "H -1.052 1.313 1.041", "H -2.053 0.350 1.915"], "saddle 3": ["O 1.710 2.882 -0.885", "Si 0.460 1.797 -0.725", "O -0.069 1.319 0.798", "F -0.727 3.001 -0.750", "O 1.760 0.478 -0.701", "Si 3.407 0.690 -0.476", "O -1.814 -1.579 2.163", "O -2.733 0.084 -1.423", "O 0.837 -0.892 2.160", "O -1.484 -2.259 -0.539", "O -0.266 1.065 -2.050", "O 1.045 -1.830 -0.701", "O -2.507 0.667 1.098", "H 1.451 3.814 -0.899", "H 0.390 0.565 1.238", "H 3.945 -0.683 -0.317", "H 4.038 1.323 -1.653", "H 3.680 1.467 0.752", "H 1.307 -1.506 1.572", "H -2.201 -1.968 2.962", "H -0.858 -1.408 2.352", "H -2.758 0.448 0.138", "H -1.926 0.521 -1.795", "H 1.405 -0.791 2.940", "H 1.377 -0.680 -0.718", "H -2.000 -1.533 -0.953", "H -1.688 -2.185 0.418", "H 0.212 0.315 -2.434", "H -3.478 0.311 -2.001", "H 0.027 -1.969 -0.666", "H 1.372 -2.281 -1.497", "H -1.543 1.040 1.016", "H -2.370 -0.223 1.576"], "intermediate 3": ["O 1.812 2.577 -1.507", "Si 0.484 1.809 -0.892", "O -0.629 1.065 -1.887", "F -0.464 3.177 -0.755", "O 1.622 0.222 -1.096", "Si 3.288 0.203 -1.413", "O -1.421 -1.124 2.695", "O -2.947 0.370 -0.579", "O 0.634 -2.029 -0.370", "O -2.012 -2.119 0.180", "O 0.372 1.492 0.737", "O 1.250 -0.759 2.007", "O -1.998 1.131 1.730", "H 1.751 3.540 -1.589", "H -0.350 0.243 -2.317", "H 3.549 0.656 -2.792", "H 4.000 1.024 -0.416", "H 3.663 -1.222 -1.264", "H 0.917 -2.804 -0.879", "H -1.673 -1.659 1.905", "H -0.439 -1.068 2.640", "H -2.514 0.895 0.890", "H -3.786 0.654 -0.974", "H -0.351 -2.105 -0.251", "H 1.197 -0.680 -0.855", "H -2.538 -2.890 -0.082", "H -2.481 -1.328 -0.174", "H 0.833 0.713 1.135", "H -2.225 0.683 -1.177", "H 2.085 -0.868 2.487", "H 1.264 -1.411 1.274", "H -1.080 1.401 1.382", "H -1.814 0.211 2.207"], "saddle 4": ["O 1.732 2.632 -1.526", "Si 0.364 1.973 -0.912", "O -0.646 1.142 -1.919", "F -0.583 3.307 -0.776", "O 1.663 0.141 -1.179", "Si 3.325 0.183 -1.377", "O -1.391 -1.104 2.698", "O -2.947 0.274 -0.602", "O 0.664 -2.129 -0.290", "O -2.002 -2.196 0.234", "O 0.325 1.564 0.678", "O 1.239 -0.644 1.934", "O -2.053 1.100 1.712", "H 1.749 3.598 -1.613", "H -0.281 0.343 -2.328", "H 3.661 0.693 -2.722", "H 3.949 1.022 -0.331", "H 3.801 -1.215 -1.239", "H 0.985 -2.957 -0.677", "H -1.640 -1.672 1.930", "H -0.412 -1.016 2.622", "H -2.545 0.835 0.866", "H -3.801 0.515 -0.993", "H -0.318 -2.221 -0.182", "H 1.259 -0.733 -0.897", "H -2.542 -2.968 0.005", "H -2.460 -1.413 -0.151", "H 0.800 0.774 1.046", "H -2.249 0.619 -1.207", "H 2.093 -0.707 2.388", "H 1.242 -1.336 1.234", "H -1.154 1.414 1.378", "H -1.827 0.184 2.198"], "the products' complex": ["O 1.334 2.410 -1.624", "Si -0.191 2.111 -1.150", "O -0.275 2.344 0.450", "F -1.213 3.161 -1.806", "O 0.853 -1.374 -1.020", "Si 1.946 -1.977 -2.129", "O -0.863 -1.284 2.201", "O -3.136 -0.337 -0.617", "O 1.585 -0.703 1.471", "O -1.531 -2.498 0.057", "O -0.758 0.673 -1.652", "O 1.950 1.971 1.874", "O -2.235 0.808 1.759", "H 1.624 2.169 -2.518", "H 0.550 2.258 1.002", "H 1.158 -2.282 -3.342", "H 2.987 -0.965 -2.431", "H 2.588 -3.204 -1.600", "H 2.301 -1.222 1.869", "H -1.152 -1.855 1.384", "H 0.104 -1.051 2.018", "H -2.742 0.478 0.980", "H -3.953 -0.265 -1.134", "H 1.806 0.249 1.630", "H 1.187 -1.123 -0.113", "H -2.223 -1.870 -0.259", "H -0.736 -2.262 -0.467", "H -0.203 -0.126 -1.445", "H -2.431 0.087 -1.156", "H 1.924 2.252 2.804", "H 2.743 2.389 1.499", "H -1.589 1.439 1.371", "H -1.408 -0.402 2.093"]}, "run_times": ["search by a learned potential (OrbMol-v2) plus a model of solvation (33 atoms): 815 s on 32 vCPUs (AMD EPYC).", "convergence of saddles, with the descents to their ends, by B3LYP-D4 in C-PCM water, in PySCF, 4 runs (33 atoms): 827 to 993 s each on 16 vCPUs (AMD EPYC, Intel Xeon).", "relaxation of the lowest candidates by B3LYP-D4 in C-PCM water, in PySCF, 6 runs (33 atoms): 141 to 714 s each on 16 vCPUs (AMD EPYC, Intel Xeon).", "vibrations by B3LYP-D4 in C-PCM water, in PySCF, 9 runs (33 atoms): 739 to 1,097 s each on 32 vCPUs (AMD EPYC, Intel Xeon).", "search by a learned potential (OrbMol-v2) plus a model of solvation, 2 runs (11 to 22 atoms): 97 to 898 s each on 16 vCPUs (AMD EPYC).", "relaxation of the lowest candidates by B3LYP-D4 in C-PCM water, in PySCF, 5 runs (3 to 22 atoms): 17 to 239 s each on 4 vCPUs (AMD EPYC).", "vibrations by B3LYP-D4 in C-PCM water, in PySCF, 4 runs (3 to 11 atoms): 7 to 245 s each on 4 vCPUs (AMD EPYC).", "vibrations by B3LYP-D4 in C-PCM water, in PySCF (22 atoms): 265 s on 16 vCPUs (AMD EPYC).", "search by a learned potential (OrbMol-v2) plus a model of solvation, 3 runs (3 to 8 atoms): 10 to 142 s each on 4 vCPUs (AMD EPYC).", "def2-TZVPD single points in PySCF, in four functionals in SMD water, and in ωB97M-V also in C-PCM and a vacuum, 9 runs (33 atoms): 871 to 1,080 s each on 8 vCPUs (AMD EPYC, Intel Xeon).", "def2-TZVPD single points in PySCF, in four functionals in SMD water, and in ωB97M-V also in C-PCM and a vacuum, 5 runs (3 to 22 atoms): 18 to 389 s each on 4 vCPUs (AMD EPYC, Intel Xeon)."]}